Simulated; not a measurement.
{"formula": "Rh6PdPt5", "space_group": "Immm", "property": "plasma frequency and Fermi velocity", "method": {"name": "r²SCAN", "program": "The DFT code and BoltzTraP2 26.3.1", "known_error": "In our tests on 28 metals, its plasma frequencies missed the measured ones by 13% in the median and were mostly too high, most of all in the magnets Fe and FeSn, at 1.7 and 2.6 times the measured."}, "notes": ["These are the figures of the magnetic order that is given, and can change much with that order."], "caution": "Some of these results are doubtful; see the notes after them.", "values": {"plasma_frequency_eV": null, "rms_fermi_velocity_1e5_m_per_s": null, "resistivity_times_mean_free_path_1e-16_ohm_m2": null, "spin_polarisation_of_current_percent": null}, "structure": {"cell": {"a": 3.872, "b": 7.718, "c": 11.619}, "sites": [["Rh", "4g", 0, 0.2502, 0], ["Rh", "8l", 0, 0.2501, 0.3327], ["Pd", "2b", 0, 0.5, 0.5], ["Pt", "2c", 0.5, 0.5, 0], ["Pt", "4i", 0, 0, 0.1663], ["Pt", "4j", 0.5, 0, 0.3338]], "relaxed_in": "r²SCAN", "starting_structure": "a calculated one from the Alexandria database"}, "ground_state": {"method": "r²SCAN", "program": "dft", "energy_above_hull_meV_per_atom": 29, "magnetic_order": "ferromagnetic", "kind_of_order_is_decided_in_this_method": false}, "notes_on_the_results": {"notes": ["The sums over the Fermi surface are at 300 K, without spin–orbit coupling. The plasma frequency is Drude's, unscreened. All electrons are taken to have one mean free path λ, which isn't calculated. Correlations that make electrons heavier are left out. The figures below failed a check, so they are only a guide, and aren't given as values.", "The plasma frequency is 6.61 eV along b, 6.57 along c and 6.50 along a, with a root mean square of 6.56. The root-mean-square velocity is 3.75 × 10⁵ m/s.", "The resistivity times λ is 4.80 × 10⁻¹⁶ Ω m² along a, 4.81 along b and 4.89 along c, with a harmonic mean of 4.83.", "The mean plasma frequency is 4.31 eV for the majority spin and 4.94 eV for the minority spin, which add in squares. In these sums the two spins have 0.91 and 0.78 states per eV and atom, with root-mean-square velocities of 3.36 and 4.16 × 10⁵ m/s. With one relaxation time, the current's spin polarisation is 14%, in favour of the minority spin.", "These figures aren't quite converged: between the two densest k-meshes that were used, the lowest, the middle and the highest plasma frequency differ by 0.31, 0.29 and 0.35 eV, and their root mean square by 5%.", "These figures fail our check of the slopes at some points, where the interpolated ones are about 8% too shallow.", "The remaining notes are on the crystal's structure and ground state.", "The magnetic order is undecided, since the lowest states are too close to rank with confidence. DFT often gives a metal weak moments that the real one lacks, so this one's may not be real.", "The moments vanish in a run with spin–orbit coupling, so the magnetic order that is given may exist only without it."]}, "run_times": {"this_property": ["r²SCAN single point with band energies, 52 runs (12 atoms, 540 k-points, spin-polarised): from 32 s (bands at 242 k-points) to 2.9 min (bands at 386 k-points) on 16 vCPUs, summing to 56 min.", "BoltzTraP2, band interpolation and Boltzmann transport, 4 runs (12 atoms): from 10 s (26 bands, 76 irreducible k-points) to 36 s (28 bands, 1,319 irreducible k-points) on 4 vCPUs (AMD EPYC), summing to 71 s.", "BoltzTraP2, band interpolation and Boltzmann transport, 2 runs (12 atoms, 28 bands): 87 s (3,789 irreducible k-points) and 8.8 min (11,197 irreducible k-points) on 32 vCPUs.", "Together these used 20 vCPU-hours."]}}